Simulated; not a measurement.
{"formula": "NaPuVBr6", "space_group": "P-31c", "property": "effective masses", "method": {"name": "r²SCAN+U+rVV10 without spin–orbit coupling or phonons, as the bare bands' conductivity masses, averaged over each edge's carriers at 300 K", "program": "The DFT code and BoltzTraP2 26.3.1"}, "notes": ["A carrier's mass is the harmonic mean over directions.", "The distance to the next band is the least at one k-point, among the states within 0.1 eV of the edge.", "The masses are averaged over magnetic domains.", "A density-of-states mass is that of one band with both spins which would hold as many carriers.", "The moments are held in their order, which a real crystal may have lost at 300 K. Another order, even of nearly the same energy, can halve or double a heavy mass.", "Values are capped at 50 mₑ. A heavier mass is only rough, and the interpolation's noise can make it far too light.", "These masses can depend strongly on the U, and with the same U two codes differed by a quarter in one of our tests. Real carriers in such a crystal may hop as small polarons, which are left out.", "In reality an actinide's 5f bands are much changed by spin–orbit coupling and by correlation, which are left out, so the figures for any edge that is made of them are only a rough guide.", "Coordinates of k are in the reciprocal axes of the conventional cell.", "The remaining notes are on the crystal's structure and ground state.", "A partly filled 5f shell has several states in r²SCAN, and a calculation can end in one that is up to 0.1 eV per atom above the lowest, with another gap and another ranking of the magnetic orders.", "r²SCAN puts the filled 5f levels of plutonium too high and the empty ones too low, so the real gap may be much wider than r²SCAN's, as it was by 1.5 to 2 eV in our tests of three dioxides.", "With spin–orbit coupling a gap in r²SCAN+U+rVV10 is usually too narrow, so it needn't be nearer the real one than the gap without.", "r²SCAN+U+rVV10 can choose the wrong magnetic order, or give one to a crystal that really has none."], "caution": "Some of these results are doubtful; see the notes after them.", "values": {"electron_mass_mₑ": "over 50", "electron_masses_by_direction_mₑ": {"in the ab plane": "over 50", "along c": "over 50"}, "electron_density_of_states_mass_mₑ": 22, "effective_density_of_conduction_states_at_300_K_per_cm3": 2.6e+21, "conduction_bottom_at": "near k = (0.4, −0.06, 0.11)", "distance_to_the_next_conduction_band_of_its_spin_eV": 0.0, "distance_to_the_conduction_bottom_of_the_other_spin_eV": 1.66, "hole_mass_mₑ": "over 50", "hole_masses_by_direction_mₑ": {"in the ab plane": "over 50", "along c": "over 50"}, "hole_density_of_states_mass_mₑ": 24, "effective_density_of_valence_states_at_300_K_per_cm3": 3e+21, "valence_top_at": "M", "distance_to_the_next_valence_band_of_its_spin_eV": 0.0, "distance_to_the_valence_top_of_the_other_spin_eV": 1.68}, "structure": {"cell": {"a": 6.988, "c": 12.836}, "sites": [["Na", "2b", 0, 0, 0], ["Pu", "2c", "1/3", "2/3", 0.25], ["V", "2d", "2/3", "1/3", 0.25], ["Br", "12i", 0.0242, 0.3613, 0.628]], "relaxed_in": "r²SCAN+U+rVV10 (U = 1 eV on V)", "starting_structure": "a calculated one from the Alexandria database"}, "ground_state": {"method": "r²SCAN+U+rVV10", "program": "dft", "energy_above_hull_meV_per_atom": 33, "magnetic_order": "ferromagnetic", "kind_of_order_is_decided_in_this_method": false}, "notes_on_the_results": {"notes": ["The conduction band comes within 0.02 eV of its bottom at M too.", "Electrons, whose edge lies at a point near k = (0.4, −0.06, 0.11): 70 mₑ in the ab plane and 190 along c, with a harmonic mean of 89. Their band comes within 0.02 eV of that edge at M, where the gap counts as direct. Their density-of-states mass, that of one band with both spins which would hold as many carriers as all their valleys do, is 22.0 mₑ. At the edge's own wavevector, the next band of its spin lies 0.02 eV higher. Among the states within 0.1 eV of the edge, that vertical distance falls to zero. The other spin's edge lies about 1.66 eV higher.", "Holes, whose edge lies at M: 510 mₑ in the ab plane and 2300 along c, with a harmonic mean of 690. Their density-of-states mass, that of one band with both spins which would hold as many carriers as all their valleys do, is 24.0 mₑ. Two bands of one spin meet at the edge, to within 5 meV. The other spin's edge lies about 1.68 eV lower.", "The gap of these bands, 1.10 eV, is well under HSE06's, 2.71, so their edges may be other states than the real ones, or have other shapes.", "The interpolation failed our checks on a uniform k-mesh of 108 points, so these masses are from one of 288, with any finer points near the band edges.", "The remaining notes are on the crystal's structure and ground state.", "The ground state's moments on plutonium are the spins alone, without the orbital moments that spin–orbit coupling brings. The real moments on plutonium, and their order, may be quite different, or they may vanish.", "The magnetic order is undecided, since the lowest states are too close to rank with confidence.", "A distortion to a lower symmetry strains the crystal by up to 0.2% and shifts atoms by up to 0.01 Å, which is averaged out in the structure that is given."], "on_the_method": {"known_error": "We have no test on magnets or on bands as narrow as its electrons' and holes', whose masses depend strongly on the functional and the U, and whose real carriers often hop as small polarons."}}, "run_times": {"this_property": ["r²SCAN+U+rVV10 single point with band energies, 12 runs (18 atoms, 75 k-points, spin-polarised): from 4.9 min (bands at 207 k-points) to 17 min (bands at 84 k-points) on 16 vCPUs, summing to 1.9 h.", "BoltzTraP2, band interpolation and Boltzmann transport, 2 runs (18 atoms, 16 bands): 5 s (52 irreducible k-points) and 8 s (473 irreducible k-points) on 4 vCPUs (Intel Xeon).", "Together these used 30 vCPU-hours."]}}